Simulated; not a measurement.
{"series": "Asymmetric high-angle grain boundaries in ZrSi2 (C49)", "what_changes": "the misorientation and the plane, drawn at random from those that fit a small cell, and not from a real film's", "about": "These values are gathered from the members' own records, and the series may have further members that aren't given here. A pair of members is compared in the methods that have both. The methods disagree on it if two put it in opposite orders, each by more than any stated margin, and it's otherwise too close to tell if one is within that margin. Signs are counted likewise. A percentage is null where the mean size is within the margin. Agreement between methods doesn't show that they're right.", "quantities": [{"quantity": "the specific resistance at 300 K, in fΩ m²", "methods_and_checks": ["Plane-wave DFT, of one flat boundary in a small repeat, which r²SCAN relaxed from learned potentials' proposals. A resistance is from the Landauer transmission, and leaves out the perfect crystals' ballistic one. We found no usable measurement of the resistance of a boundary or fault in such a compound. On elemental metals' clean boundaries this method missed its lab check, as in earlier studies, since real polycrystals resisted up to several times as much. These energies haven't been compared with measurements."], "members": [{"member": "asymmetric 53° boundary (-3 -15 1)/(-1 -15 3)", "note": "Fewer than two of the independent searches ended on a form that r²SCAN puts within 0.03 J/m² of this one, so a lower one may well exist.", "r²SCAN": 5.51, "PBEsol": 5.4, "LAK": 5.52}, {"member": "asymmetric 76° boundary (-1 -5 2)/(-1 1 0)", "r²SCAN": 4.57, "PBEsol": 4.54, "LAK": 4.5}, {"member": "asymmetric 90° boundary (-2 -2 1)/(1 2 -2)", "note": "This isn't a general boundary. The crystal's a and c are nearly equal, and the grains are turned by about 90° around b, so nearly the same lattice carries on across it, as at a twin.", "r²SCAN": 2.91, "PBEsol": 2.88, "LAK": 2.84}, {"member": "asymmetric 92° boundary (1 1 1)/(-1 5 -4)", "note": "Fewer than two of the independent searches ended on a form that r²SCAN puts within 0.03 J/m² of this one, so a lower one may well exist.", "r²SCAN": 4.56, "PBEsol": 4.58, "LAK": 4.52}, {"member": "asymmetric 93° boundary (-1 -1 0)/(4 0 1)", "r²SCAN": 5.4, "PBEsol": 5.29, "LAK": 5.34}, {"member": "asymmetric 96° boundary (1 -13 4)/(-1 5 5)", "note": "In r²SCAN: a crystal's potential in the slab strays from its bulk's by over 0.15 eV somewhere, so the slab may be too short. In PBEsol: the sum over k-points may be over 5% off.", "r²SCAN": 3.32, "PBEsol": 3.22, "LAK": 3.32}, {"member": "asymmetric 101° boundary (-1 -2 0)/(0 2 1)", "note": "In r²SCAN another form, within 0.01 J/m² of this one, resists 26% less. In r²SCAN, PBEsol and LAK: the sum over k-points may be over 5% off. In LAK: a crystal's potential in the slab strays from its bulk's by over 0.15 eV somewhere, so the slab may be too short.", "r²SCAN": 5.81, "PBEsol": 5.78, "LAK": 5.79}, {"member": "asymmetric 105° boundary (-1 -7 0)/(0 0 1)", "note": "In r²SCAN, PBEsol and LAK: a crystal's potential in the slab strays from its bulk's by over 0.15 eV somewhere, so the slab may be too short.", "r²SCAN": 4.28, "PBEsol": 4.16, "LAK": 4.27}], "agreement": {"margin": 0.2, "all methods": {"on_each_member's_sign": {"agree": 8, "disagree": 0}, "on_each_pair's_order": {"agree": 26, "disagree": 0, "too_close_to_tell": 2}}, "PBEsol against r²SCAN": {"on_each_member's_sign": {"agree": 8, "disagree": 0}, "on_each_pair's_order": {"agree": 26, "disagree": 0, "too_close_to_tell": 2}, "mean_difference": -0.0637, "mean_absolute_difference_as_percent_of_the_mean_size": 1.5, "mean_absolute_difference_in_changes_between_members_as_percent_of_their_mean_size": 4.9}, "LAK against r²SCAN": {"on_each_member's_sign": {"agree": 8, "disagree": 0}, "on_each_pair's_order": {"agree": 26, "disagree": 0, "too_close_to_tell": 2}, "mean_difference": -0.0325, "mean_absolute_difference_as_percent_of_the_mean_size": 0.8, "mean_absolute_difference_in_changes_between_members_as_percent_of_their_mean_size": 3.1}}}, {"quantity": "the energy, in J/m²", "methods_and_checks": ["Plane-wave DFT, of one flat boundary in a small repeat, which r²SCAN relaxed from learned potentials' proposals. A resistance is from the Landauer transmission, and leaves out the perfect crystals' ballistic one. We found no usable measurement of the resistance of a boundary or fault in such a compound. On elemental metals' clean boundaries this method missed its lab check, as in earlier studies, since real polycrystals resisted up to several times as much. These energies haven't been compared with measurements."], "members": [{"member": "asymmetric 53° boundary (-3 -15 1)/(-1 -15 3)", "note": "Fewer than two of the independent searches ended on a form that r²SCAN puts within 0.03 J/m² of this one, so a lower one may well exist.", "r²SCAN": 1.28, "PBEsol": 1.34, "RPBE": 1.17}, {"member": "asymmetric 76° boundary (-1 -5 2)/(-1 1 0)", "r²SCAN": 1.23, "PBEsol": 1.29, "RPBE": 1.13}, {"member": "asymmetric 90° boundary (-2 -2 1)/(1 2 -2)", "note": "This isn't a general boundary. The crystal's a and c are nearly equal, and the grains are turned by about 90° around b, so nearly the same lattice carries on across it, as at a twin.", "r²SCAN": 0.82, "PBEsol": 0.81, "RPBE": 0.74}, {"member": "asymmetric 92° boundary (1 1 1)/(-1 5 -4)", "note": "Fewer than two of the independent searches ended on a form that r²SCAN puts within 0.03 J/m² of this one, so a lower one may well exist.", "r²SCAN": 1.25, "PBEsol": 1.32, "RPBE": 1.15}, {"member": "asymmetric 93° boundary (-1 -1 0)/(4 0 1)", "r²SCAN": 1.29, "PBEsol": 1.35, "RPBE": 1.17}, {"member": "asymmetric 96° boundary (1 -13 4)/(-1 5 5)", "note": "In r²SCAN: a crystal's potential in the slab strays from its bulk's by over 0.15 eV somewhere, so the slab may be too short. In PBEsol: the sum over k-points may be over 5% off.", "r²SCAN": 0.97, "PBEsol": 1.01, "RPBE": 0.9}, {"member": "asymmetric 101° boundary (-1 -2 0)/(0 2 1)", "note": "In r²SCAN another form, within 0.01 J/m² of this one, resists 26% less. In r²SCAN, PBEsol and LAK: the sum over k-points may be over 5% off. In LAK: a crystal's potential in the slab strays from its bulk's by over 0.15 eV somewhere, so the slab may be too short.", "r²SCAN": 0.87, "PBEsol": 1.01, "RPBE": 0.82}, {"member": "asymmetric 105° boundary (-1 -7 0)/(0 0 1)", "note": "In r²SCAN, PBEsol and LAK: a crystal's potential in the slab strays from its bulk's by over 0.15 eV somewhere, so the slab may be too short.", "r²SCAN": 0.61, "PBEsol": 0.66, "RPBE": 0.58}], "agreement": {"margin": 0.03, "all methods": {"on_each_member's_sign": {"agree": 8, "disagree": 0}, "on_each_pair's_order": {"agree": 23, "disagree": 0, "too_close_to_tell": 5}}, "PBEsol against r²SCAN": {"on_each_member's_sign": {"agree": 8, "disagree": 0}, "on_each_pair's_order": {"agree": 23, "disagree": 0, "too_close_to_tell": 5}, "mean_difference": 0.0588, "mean_absolute_difference_as_percent_of_the_mean_size": 5.9, "mean_absolute_difference_in_changes_between_members_as_percent_of_their_mean_size": 14.5}, "RPBE against r²SCAN": {"on_each_member's_sign": {"agree": 8, "disagree": 0}, "on_each_pair's_order": {"agree": 24, "disagree": 0, "too_close_to_tell": 4}, "mean_difference": -0.0825, "mean_absolute_difference_as_percent_of_the_mean_size": 7.9, "mean_absolute_difference_in_changes_between_members_as_percent_of_their_mean_size": 12.3}}}]}